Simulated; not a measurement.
{"film": "amorphous In–Ga oxide (In:Ga = 3:1)", "defect": "one added H", "method": "Plane-wave PAW DFT in VASP 6.6.1, with the potentials In_d, Ga_d_GW, Zn, O and H, at 450 eV, in a periodic amorphous cell of about 72 metal atoms, made self-consistent at the one k-point (¼, ¼, ¼). Each run begins with a rough one in PBEsol, which in a charged cell gives a BRMIX warning, as it starts from neutral atoms. Every run is a single point at a structure that r²SCAN relaxed in our DFT code, in a cell that a learned potential had quenched. A defect's structure is a minimum from a search about one site. It needn't be the lowest there, nor its charge the stable one. The cell has one defect for about 100 O, and a uniform background cancels any charge. Its O are matched to the perfect film's by the least movement, which also names any vacant site, and a distance from the defect is from the nearest of that site and its H. The O K edge is the absorption of X-rays by one O's 1s electron, in the dipole approximation, as the mean of three polarisations. The cell is made self-consistent, without spin, with a whole 1s electron or half of one taken from that O and from the cell, in the meta-GGA r²SCAN or LAK. With that density held, the empty levels are found at four special k-points. A line's energy is its level, plus the cost in total energy of the whole hole in the same functional, plus one constant for each method, which puts crystalline ZnO's highest peak at 537.6 eV, the median of seven published spectra, which span 1.1 eV. Lines are Gaussians, 1 eV wide at half height, and there are no vibrations or excitations of a second electron. Everything is for 528 to 548 eV. The edge is where the cross-section first reaches 0.25 Mb, the mean energy is weighted by it, and a peak is a maximum that stands out by 3% of the highest. An initial-state shift is the depth of r²SCAN's 1s level with no hole, less the mean in the perfect cell. For that, the levels of the half of the atoms that lie furthest from the defect are aligned with the perfect cell's. The O is the hydroxyl's, or at a vacancy the one within 4 Å whose level the vacancy changes most, up or down. It's compared with the O at the same site of the perfect film. A film's spectrum would be the mean over all its O. The initial-state shifts aren't corrected for the charged defect's periodic images or background. In, Ga and Zn count as bonded to O within 2.65, 2.35 and 2.5 Å, and to H within 2.45, 2.2 and 2.25, and H to O within 1.3.", "film's_making": "The film is modelled by 8 cubic, periodic and stoichiometric cells of 180 atoms, with no surface and no hydrogen of their own. A learned potential cooled each from a melt, at 10 K/ps from 1,900 to 700 K, at no pressure. r²SCAN relaxed the cells to zero pressure, though a cube keeps a shear stress of about 1 GPa, and aged them: it put a vacancy (neutral, and +2) or a proton at each O, or a hydride beside each metal atom, relaxed, undid that and relaxed again, and kept any form that was over 0.04 eV lower with no O–O or metal–metal bond. A wider search can still find lower ones. A sputtered or ALD film isn't made so, and its structure may differ.", "known_errors": "At three sites in r²SCAN with a whole hole, a 3×3×3 mesh in place of the four k-points changed the cross-section by 1% on average, and moved the edge and peaks by at most 0.1 eV, though a faint peak can come or go. No larger cell was tried, and no second code has repeated a spectrum.", "lab_check": "Six measured peaks of crystalline β-Ga₂O₃, In₂O₃ and Mg(OH)₂ were compared with our nearest ones. On the scale that we had fixed beforehand, from the highest peaks of ZnO and MgO, r²SCAN's with a whole hole were 1.0 eV off on average, or 30% of the peaks' spacing, which misses our bar of 15%. That matched different peaks of MgO, so after seeing the spectra we set the scale here on ZnO alone. On it the miss is 0.5 eV (15%) with a whole hole in either functional, which is no fresh test. Half a hole does as well on the oxides, but gives no separate first peak in the hydroxide. The heights weren't checked, and we found no measured spectrum of a film like these or of a defect.", "series": "O K edges: added H atoms in amorphous In–Ga oxide (In:Ga = 3:1)", "cell": {"name": "cell 4, site 89", "atoms_with_no_defect": "In54 Ga18 O108", "side_Å": 13.26, "film's_density_g/cm³": 6.51}, "charge": "+1", "hydrogen_is": "a hydroxyl", "atoms_within_4_Å_of_the_defect_or_described_below,_by_their_numbers_in_this_cell,_xyz_in_Å": "H 180: 0.00 0.00 0.00; O 125: 0.51 0.67 0.49; O 126: -1.93 -0.59 0.25; O 114: 1.40 -2.10 -0.24; In 20: 2.11 -0.65 1.29; In 50: -1.79 1.16 1.58; In 25: 1.87 1.88 -0.85; Ga 67: -2.58 0.08 -1.34; O 121: 0.78 -1.84 2.51; O 123: 2.41 0.43 -2.19; O 106: -1.86 1.39 -2.46; O 89: -2.86 1.89 -0.13; O 84: 0.35 3.07 -1.57; In 2: 0.27 -3.39 0.87; O 142: -0.80 3.16 1.40; O 76: 3.51 0.59 0.23; O 131: -0.49 1.19 3.33; O 83: 0.95 -1.60 -3.20; In 32: 0.96 2.60 2.46; O 161: -2.54 -1.51 -2.37; O 93: 2.40 1.02 2.78; O 132: -2.51 -0.55 2.89; In 46: -1.47 3.57 -0.64; In 9: -3.11 -2.07 1.23; In 53: -0.57 -0.98 3.78; O 149: 2.26 3.12 0.86", "about_this_form": ["A wider search in r²SCAN has since found a lower form at this site and charge."], "O": "atom 125", "is": "a hydroxyl's O", "neighbours_(and_how_many_O_each_metal_has)": "In at 2.22 Å (6 O), In at 2.26 Å (6 O), In at 2.60 Å (7 O); H at 0.975 Å", "from_the_defect_Å": 0.97, "in_the_perfect_film": "In at 2.14 Å (6 O), In at 2.19 Å (6 O), In at 2.19 Å (6 O), In at 2.35 Å (6 O)", "moved_from_there_Å": 0.36, "initial-state_shift_in_r²SCAN_eV": 0.94, "of_which_the_change_from_the_perfect_film_eV": 1.26, "absorption_in_the_perfect_film": {"cross-section_in_Mb_at_every_0.5_eV_from_528_eV": {"r²SCAN, whole hole": "0.00 0.00 0.00 0.00 0.01 0.04 0.09 0.20 0.40 0.64 0.89 1.07 0.95 0.74 0.65 0.62 0.70 0.72 0.61 0.65 0.80 0.91 0.85 0.74 0.67 0.58 0.47 0.39 0.34 0.31 0.27 0.24 0.23 0.24 0.27 0.28 0.28 0.29 0.30 0.31 0.33", "r²SCAN, half a hole": "0.00 0.00 0.00 0.01 0.04 0.08 0.14 0.26 0.41 0.59 0.85 1.03 1.00 0.90 0.73 0.72 0.83 0.76 0.71 0.79 0.96 1.06 1.02 1.01 0.96 0.82 0.65 0.53 0.46 0.39 0.33 0.29 0.28 0.30 0.31 0.31 0.32 0.32 0.33 0.35 0.38", "LAK, whole hole": "0.00 0.00 0.00 0.00 0.01 0.04 0.10 0.20 0.40 0.64 0.87 1.03 0.92 0.73 0.69 0.66 0.71 0.69 0.57 0.60 0.73 0.84 0.81 0.72 0.67 0.58 0.47 0.38 0.34 0.31 0.26 0.24 0.23 0.25 0.27 0.27 0.26 0.28 0.29 0.30 0.32"}, "peaks_in_eV_(and_Mb)": {"r²SCAN, whole hole": "533.5 (1.08), 536.3 (0.74), 538.6 (0.91)", "r²SCAN, half a hole": "533.6 (1.04), 536.0 (0.83), 538.5 (1.06)", "LAK, whole hole": "533.5 (1.03), 536.2 (0.73), 538.6 (0.85)"}, "edge_eV": {"r²SCAN, whole hole": 531.66, "r²SCAN, half a hole": 531.47, "LAK, whole hole": 531.64}, "mean_energy_eV": {"r²SCAN, whole hole": 538.08, "r²SCAN, half a hole": 538.29, "LAK, whole hole": 538.07}}, "absorption_with_the_defect": {"cross-section_in_Mb_at_every_0.5_eV_from_528_eV": {"r²SCAN, whole hole": "0.00 0.00 0.00 0.00 0.00 0.00 0.00 0.00 0.02 0.05 0.11 0.24 0.49 0.78 1.07 1.27 1.23 1.07 0.93 0.88 0.95 1.02 1.00 1.00 0.90 0.72 0.61 0.52 0.45 0.38 0.30 0.26 0.27 0.27 0.25 0.24 0.25 0.30 0.32 0.31 0.30", "r²SCAN, half a hole": "0.00 0.00 0.00 0.00 0.00 0.00 0.00 0.01 0.03 0.07 0.13 0.25 0.39 0.55 0.80 0.93 0.92 0.89 0.82 0.85 0.97 1.05 1.18 1.32 1.30 1.17 1.01 0.86 0.73 0.54 0.43 0.41 0.39 0.33 0.30 0.29 0.31 0.34 0.35 0.33 0.33", "LAK, whole hole": "0.00 0.00 0.00 0.00 0.00 0.00 0.00 0.00 0.02 0.05 0.11 0.24 0.47 0.80 1.10 1.29 1.26 1.05 0.90 0.85 0.90 0.98 0.95 0.92 0.86 0.71 0.59 0.52 0.46 0.40 0.32 0.27 0.26 0.26 0.25 0.24 0.25 0.29 0.32 0.31 0.30"}, "peaks_in_eV_(and_Mb)": {"r²SCAN, whole hole": "535.7 (1.28), 538.5 (1.02)", "r²SCAN, half a hole": "535.6 (0.93), 539.6 (1.33)", "LAK, whole hole": "535.7 (1.31), 538.6 (0.98)"}, "edge_eV": {"r²SCAN, whole hole": 533.51, "r²SCAN, half a hole": 533.5, "LAK, whole hole": 533.54}, "mean_energy_eV": {"r²SCAN, whole hole": 538.91, "r²SCAN, half a hole": 539.58, "LAK, whole hole": 538.9}}, "change_from_the_perfect_film_eV": {"edge": {"r²SCAN, whole hole": 1.86, "r²SCAN, half a hole": 2.03, "LAK, whole hole": 1.9}, "mean energy": {"r²SCAN, whole hole": 0.83, "r²SCAN, half a hole": 1.29, "LAK, whole hole": 0.83}}, "run_times": ["r²SCAN ground state, with core levels and field gradients, in VASP, 2 runs (180 to 181 atoms): 552 to 823 s each on 16 vCPUs (AMD EPYC).", "r²SCAN single point with a core hole, and its absorption at that density, in VASP, 2 runs (180 to 181 atoms): 1,691 to 3,255 s each on 16 vCPUs (AMD EPYC).", "r²SCAN single point with half a core hole, and its absorption at that density, in VASP, 2 runs (180 to 181 atoms): 2,376 to 2,580 s each on 16 vCPUs (AMD EPYC, Intel Xeon).", "LAK single point with a core hole, and its absorption at that density, in VASP, 2 runs (180 to 181 atoms): 2,632 to 3,680 s each on 16 vCPUs (AMD EPYC, Intel Xeon).", "LAK ground state, with core levels and field gradients, in VASP, 2 runs (180 to 181 atoms): 952 to 957 s each on 16 vCPUs (AMD EPYC, Intel Xeon)."]}